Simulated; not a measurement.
{"subject": "A step of wet etching: the Ti–N bond of Ti(OH)₃–NHTi(OH)₃, attacked in water by Cl⁻, with 3 further water molecules", "context": "The cluster is a free molecule that stands for one site of the oxidised surface of a nitride of Ti, with no lattice to hold it. A metal starts with at most four neighbours here, fewer than it has in many solids, and so may react far more easily than its film. Its levels include its uptake of water, which is taken to be fast, so they aren't like for like with a nonmetal's. It can take up only the case's own few waters, which it shares with any second metal, so it may still have too few. The etchant is met in chloride baths. Clusters and etchants are crossed systematically, so this needn't be a workable etch, and one step's rate isn't a film's etch rate.", "cluster_smiles": "[OH][Ti]([OH])([OH])[NH:2][Ti:1]([OH])([OH])[OH]", "etchant_smiles": "[Cl-:3]", "numbered_atoms": "1 is the centre, 2 leaves it, and 3 or an atom like it attacks. Protons on N, O, S and halogens are free to move, so the names are of the starting forms.", "total_charge": -1, "method": {"search": "A learned potential (OrbMol-v2), with a correction for the solvent that we fitted to DFT, searched at random for the complexes, intermediates and saddles, with protons passing directly or by way of the other molecules. It kept only paths on which the named etchant breaks the named bond, though a water may bind the centre too, and which leave the cluster's other bonds whole. So an attack by another of the molecules, on another bond or on a capping group may be faster. It also left out structures with a further bridge to a metal, which can be much lower. Most of that search ran on a quicker network that we taught to copy the potential, which then refined the lowest. A second search tried more of the waters on each metal, and other ways of sharing them and their protons, at the minima and saddles of the likelier paths, and a third did so again at those that then seemed to decide the barrier. DFT converged those that seemed clearly lower, and ωB97M-V chose among them. B3LYP-D4 binds each of a metal's ligands about 10 kJ/mol more weakly than ωB97M-V. That, and its liking for H₃O⁺, were then allowed for in choosing those forms, the paths and the side wells. All structures are closed shells, so no path by way of radicals, or of the solid's own electrons and holes, was searched.", "structures_and_vibrations": "B3LYP-D4 in PySCF, in a C-PCM continuum of water with SMD's radii (but at least 2 Å for metals), then converged the lowest candidates, followed each saddle downhill to both its ends by relaxations in short steps, and gave the vibrations, by differences of its forces. Its basis is def2-SVP on H to F, and def2-TZVP on heavier atoms without the main groups' f functions, with diffuse functions on N, chalcogens and halogens. Every structure, vibration and energy here is from DFT or beyond. ", "energies": "Final energies are single points by PySCF, in the def2-TZVPD basis with density fitting, in SMD's continuum of water at 25 °C, with SMD18's radii for Br and I and at least 2 Å for each metal. Elements past Kr have def2's scalar-relativistic core potentials, and there is no other relativity, no spin–orbit coupling and no counterpoise correction. The second continuum is C-PCM, with 1.2 times the van der Waals radii (1.32 Å for H, and at least 2.4 Å for metals) and no surface tensions. The values in a vacuum are on the same structures. There most ions with two or more negative charges don't bind their last electrons, which only the basis holds in. CCSD(T) is a composite estimate of its basis limit in a vacuum, with ωB97M-V's solvation energy added: Hartree–Fock in quadruple zeta, MP2's correlation extrapolated from triple and quadruple zeta (both by PySCF), and Psi4's DLPNO-CCSD(T) less its local MP2 in triple zeta, with its normal cut-offs, but for a tight one on pairs and looser ones on triples. The bases are jun-cc-pV(n+d)Z for H, B to F and Al to Cl, cc-pwCVnZ for the d block, and aug-cc-pwCVnZ less its highest diffuse shell for the heavier p block, with core potentials from Cu on. The d block's outer cores and the heavier p block's d shells are correlated, and other cores are frozen. On 14 small reactions of ours, the local approximation was 0.014 eV (0.6% of their mean size) from canonical CCSD(T) on average, and at most 0.04 eV (3%), and bound every complex a little too weakly.", "charges_and_bond_orders": "Charges, Wiberg's bond orders (both in intrinsic atomic orbitals) and frontier levels are ωB97M-V's in SMD. Atoms are numbered by their lines in that point's own structure, and angles are in degrees.", "free_energies": "A free energy adds to each method's energy the zero-point and thermal terms of a rigid rotor and harmonic oscillator, with Grimme's free-rotor entropy for soft modes, at 1 mol/L. Each state is the lowest arrangement that was found for it, with no symmetry number or entropy of conformers, so values are for one bond. Changes of conformer and of hydrogen bonds, the moves of protons away from an intermediate's centre or within the reactants' and products' complexes, and a metal's uptake of water are all taken to be fast.", "barriers_and_rates": "The barrier is the largest rise in free energy along the path, from the separate reactants, their complex, or any intermediate that is reached before that rise's top. B3LYP-D4, with estimated thermal terms, judges which minima off the path are so reached. But where such a minimum seemed deep enough to raise the barrier, and its way in lay within about 30 kJ/mol of that top, ωB97M-V at 25 °C settles it for all methods. Every method's barrier is along the path that is lowest by ωB97M-V, which needn't be its own lowest. Rates are Eyring's, with no tunnelling or recrossing. The continuum is that of pure water at 25 °C at every temperature, which is a rough stand-in for a hot or concentrated bath, and its own entropy is counted in the energy. Bringing molecules together costs a gas's entropy here, so a barrier from the separate reactants probably grows too fast with temperature, by roughly 15 kJ/mol in 100 K, and these rates give no reliable activation energy."}, "known_errors": "These calculations missed their check against measurements, in every method. On 31 measured rates of molecules in water, ωB97M-V's barriers are 13 kJ/mol (17%) off on average, which is over a hundredfold in rate. It orders 49 of 53 clearly different pairs of molecules' rates rightly, but its differences are about as far off as the measured ones are large. Against 19 etch rates of Si, Ge and their compounds, each taken as one site's barrier, it's 27 kJ/mol (30%) off, and orders only 16 of 21 clear pairs rightly, so it doesn't predict selectivities. Its 22 activation energies are 30 kJ/mol (51%) too low on average. No molecule tested an oxidation, fluoride's attack on Si, or any bond of Si or Ge but Si–O, and nothing tested HfO₂, ZrO₂, a low-k film or any III–V compound but AlN. For metals, ωB97M-V's barriers are 15 kJ/mol (29%) too low on average for eight exchanges on dissolved Al and Ga. Against nine etch rates of metals' oxides they are 44 (54%) too low, and order only 8 of 14 clear pairs rightly. In our own tests, three new searches in place of the one, with an earlier and less thorough way of following them up, moved 102 barriers by 4 kJ/mol (6%) on average, 13 of them by over 10, and by at most 26. Converging and vibrating the structures again in a triple-zeta basis on every atom moved 21 smaller cases' barriers by 1.2 kJ/mol (1.4%) on average, and by at most 4. The forces leave out the grid's response. Adding it, on a finer grid, moved 34 structures' free energies by 0.3 kJ/mol on average (0.4% of a typical barrier), and by at most 3.", "separate_reactants": {"about": "The zero of every level is the cluster alone at 1 mol/L, and the etchant together with its waters at 1 mol/L, each in the continuum. The cluster's form has NH₂(Ti)(Ti) and O(Ti) in place of the named form's NH(Ti)(Ti) and OH(Ti), since none was found that is clearly lower by ωB97M-V. Its metal has taken up no more water there, so the other levels include any that it then binds. The etchant's waters are arranged as in a further search, for forms with fewer hydrogen bonds, whose softer vibrations lower the free energy. ", "cluster": {"centre": "Ti6", "centre's_charge": 1.41, "centre's_neighbours": [{"atoms": "Ti6–N5", "group": "NH₂(Ti), which leaves", "length_ang": 2.113, "bond_order": 0.47, "charge": -0.95, "hydrogen_bonds_accepted": 0}, {"atoms": "Ti6–O7", "group": "OH", "length_ang": 1.856, "bond_order": 0.87, "charge": -0.85, "hydrogen_bonds_accepted": 0, "angle_from_the_leaving_atom": 108}, {"atoms": "Ti6–O8", "group": "O", "length_ang": 1.656, "bond_order": 1.83, "charge": -0.77, "hydrogen_bonds_accepted": 0, "angle_from_the_leaving_atom": 107}, {"atoms": "Ti6–O9", "group": "OH", "length_ang": 1.886, "bond_order": 0.77, "charge": -0.84, "hydrogen_bonds_accepted": 1, "angle_from_the_leaving_atom": 105}], "highest_filled_eV": -11.114, "lowest_empty_eV": 0.473}, "etchant_with_its_waters": {"molecules": "Cl⁻ + 3 H₂O", "highest_filled_eV": -9.739, "imaginary_modes_counted_as_real_per_cm": ["16i"]}}, "mechanism": "binding first: the metal takes a new group, beside its waters or in place of one, and the bond breaks afterwards", "lowest_path_found": [{"point": "the reactants' complex", "molecules": "Ti₂H₁₃NO₉ + Cl⁻", "free_energy_at_25_C_kJ_per_mol": {"ωB97M-V": -14.3, "PBE0-D3(BJ)": -0.6, "r²SCAN-D4": -16.4, "LC-ωPBE-D3(BJ)": -8.3, "ωB97M-V in C-PCM": -31.0}, "energy_without_thermal_terms_by_ωB97M-V_kJ_per_mol": -119.1, "centre": "Ti6", "centre's_charge": 1.38, "centre's_neighbours": [{"atoms": "Ti6–N5", "group": "NH₂(Ti), which leaves", "length_ang": 2.12, "bond_order": 0.51, "charge": -0.95, "hydrogen_bonds_accepted": 0}, {"atoms": "Ti6–O7", "group": "OH", "length_ang": 1.901, "bond_order": 0.76, "charge": -0.83, "hydrogen_bonds_accepted": 1, "angle_from_the_leaving_atom": 90}, {"atoms": "Ti6–O8", "group": "OH₂", "length_ang": 2.165, "bond_order": 0.32, "charge": -0.74, "hydrogen_bonds_accepted": 0, "angle_from_the_leaving_atom": 80}, {"atoms": "Ti6–O9", "group": "O", "length_ang": 1.647, "bond_order": 1.93, "charge": -0.69, "hydrogen_bonds_accepted": 0, "angle_from_the_leaving_atom": 101}, {"atoms": "Ti6–O11", "group": "OH₂", "length_ang": 2.697, "bond_order": 0.1, "charge": -0.8, "hydrogen_bonds_accepted": 0, "angle_from_the_leaving_atom": 93}, {"atoms": "Ti6–O12", "group": "OH₂", "length_ang": 2.157, "bond_order": 0.32, "charge": -0.71, "hydrogen_bonds_accepted": 0, "angle_from_the_leaving_atom": 159}]}, {"point": "saddle 1", "what": "Between the two ends of its descents, Ti6–Cl10 forms.", "unstable_mode_per_cm": "36i", "that_mode_mostly_changes": ["Ti6–Cl10"], "free_energy_at_25_C_kJ_per_mol": {"ωB97M-V": 9.6, "PBE0-D3(BJ)": 6.9, "r²SCAN-D4": -3.3, "LC-ωPBE-D3(BJ)": 16.1, "ωB97M-V in C-PCM": -12.0}, "energy_without_thermal_terms_by_ωB97M-V_kJ_per_mol": -80.4, "centre": "Ti6", "centre's_charge": 1.4, "centre's_neighbours": [{"atoms": "Ti6–N5", "group": "NH₂(Ti), which leaves", "length_ang": 2.078, "bond_order": 0.53, "charge": -0.95, "hydrogen_bonds_accepted": 0}, {"atoms": "Ti6–O7", "group": "OH", "length_ang": 1.854, "bond_order": 0.88, "charge": -0.85, "hydrogen_bonds_accepted": 0, "angle_from_the_leaving_atom": 109}, {"atoms": "Ti6–O8", "group": "OH", "length_ang": 1.873, "bond_order": 0.81, "charge": -0.84, "hydrogen_bonds_accepted": 1, "angle_from_the_leaving_atom": 109}, {"atoms": "Ti6–O9", "group": "O", "length_ang": 1.678, "bond_order": 1.69, "charge": -0.78, "hydrogen_bonds_accepted": 1, "angle_from_the_leaving_atom": 103}, {"atoms": "Ti6–Cl10", "group": "Cl", "length_ang": 3.767, "bond_order": 0.03, "charge": -0.8, "hydrogen_bonds_accepted": 2, "angle_from_the_leaving_atom": 77}]}, {"point": "intermediate 1", "what": "an intermediate with the bond whole, and a new group other than water on the metal", "molecules": "Ti₂H₉NO₇Cl⁻ + 2 H₂O", "free_energy_at_25_C_kJ_per_mol": {"ωB97M-V": -8.7, "PBE0-D3(BJ)": -8.5, "r²SCAN-D4": -16.6, "LC-ωPBE-D3(BJ)": -9.4, "ωB97M-V in C-PCM": -19.8}, "energy_without_thermal_terms_by_ωB97M-V_kJ_per_mol": -105.7, "centre": "Ti6", "centre's_charge": 1.3, "centre's_neighbours": [{"atoms": "Ti6–N5", "group": "NH₂(Ti), which leaves", "length_ang": 2.117, "bond_order": 0.5, "charge": -0.96, "hydrogen_bonds_accepted": 0}, {"atoms": "Ti6–O7", "group": "OH", "length_ang": 1.89, "bond_order": 0.79, "charge": -0.82, "hydrogen_bonds_accepted": 1, "angle_from_the_leaving_atom": 92}, {"atoms": "Ti6–O8", "group": "OH₂", "length_ang": 2.161, "bond_order": 0.31, "charge": -0.75, "hydrogen_bonds_accepted": 0, "angle_from_the_leaving_atom": 79}, {"atoms": "Ti6–O9", "group": "O", "length_ang": 1.649, "bond_order": 1.91, "charge": -0.7, "hydrogen_bonds_accepted": 0, "angle_from_the_leaving_atom": 107}, {"atoms": "Ti6–Cl10", "group": "Cl", "length_ang": 2.444, "bond_order": 0.54, "charge": -0.59, "hydrogen_bonds_accepted": 1, "angle_from_the_leaving_atom": 142}]}, {"point": "saddle 2", "what": "Between the two ends of its descents, Ti6–N5 breaks.", "unstable_mode_per_cm": "100i", "that_mode_mostly_changes": ["N5–Ti6"], "free_energy_at_25_C_kJ_per_mol": {"ωB97M-V": 18.7, "PBE0-D3(BJ)": 20.2, "r²SCAN-D4": 5.4, "LC-ωPBE-D3(BJ)": 28.2, "ωB97M-V in C-PCM": -0.3}, "energy_without_thermal_terms_by_ωB97M-V_kJ_per_mol": -67.0, "centre": "Ti6", "centre's_charge": 1.33, "centre's_neighbours": [{"atoms": "Ti6–N5", "group": "NH₂(Ti), which leaves", "length_ang": 3.021, "bond_order": 0.07, "charge": -0.92, "hydrogen_bonds_accepted": 0}, {"atoms": "Ti6–O7", "group": "O", "length_ang": 1.678, "bond_order": 1.67, "charge": -0.76, "hydrogen_bonds_accepted": 1, "angle_from_the_leaving_atom": 77}, {"atoms": "Ti6–O8", "group": "OH", "length_ang": 1.88, "bond_order": 0.78, "charge": -0.84, "hydrogen_bonds_accepted": 1, "angle_from_the_leaving_atom": 74}, {"atoms": "Ti6–O9", "group": "OH", "length_ang": 1.867, "bond_order": 0.81, "charge": -0.83, "hydrogen_bonds_accepted": 1, "angle_from_the_leaving_atom": 79}, {"atoms": "Ti6–Cl10", "group": "Cl", "length_ang": 2.341, "bond_order": 0.71, "charge": -0.54, "hydrogen_bonds_accepted": 0, "angle_from_the_leaving_atom": 176}]}, {"point": "the products' complex", "molecules": "TiH₉NO₅ + TiH₄O₄Cl⁻", "free_energy_at_25_C_kJ_per_mol": {"ωB97M-V": -65.1, "PBE0-D3(BJ)": -50.4, "r²SCAN-D4": -71.5, "LC-ωPBE-D3(BJ)": -59.3, "ωB97M-V in C-PCM": -81.9}, "energy_without_thermal_terms_by_ωB97M-V_kJ_per_mol": -151.2, "centre": "Ti6", "centre's_charge": 1.35, "centre's_neighbours": [{"atoms": "Ti6–N5", "group": "NH₃(Ti), which leaves", "length_ang": 5.911, "bond_order": 0, "charge": -0.79, "hydrogen_bonds_accepted": 0}, {"atoms": "Ti6–O7", "group": "OH", "length_ang": 1.883, "bond_order": 0.84, "charge": -0.86, "hydrogen_bonds_accepted": 0}, {"atoms": "Ti6–O8", "group": "OH", "length_ang": 1.96, "bond_order": 0.59, "charge": -0.87, "hydrogen_bonds_accepted": 1}, {"atoms": "Ti6–O9", "group": "O", "length_ang": 1.67, "bond_order": 1.72, "charge": -0.75, "hydrogen_bonds_accepted": 1}, {"atoms": "Ti6–Cl10", "group": "Cl", "length_ang": 2.438, "bond_order": 0.56, "charge": -0.63, "hydrogen_bonds_accepted": 0}, {"atoms": "Ti6–O13", "group": "OH₂", "length_ang": 2.155, "bond_order": 0.31, "charge": -0.75, "hydrogen_bonds_accepted": 0}]}], "barrier": {"at_25_C_kJ_per_mol": {"ωB97M-V": 33.0, "PBE0-D3(BJ)": 28.7, "r²SCAN-D4": 22.0, "LC-ωPBE-D3(BJ)": 37.6, "ωB97M-V in C-PCM": 30.7}, "range_over_the_methods_kJ_per_mol": 15.6, "that_range_as_percent_of_ωB97M-V's_barrier": 47, "by_ωB97M-V_it_runs": "from the reactants' complex to saddle 2", "its_parts_by_ωB97M-V_kJ_per_mol": {"energy_in_a_vacuum": 50.3, "the_continuum": 1.7, "zero_point_energy": -15.0, "thermal_enthalpy": 2.7, "minus_T_times_entropy": -6.8}, "the_same_rise_by_the_structures'_B3LYP-D4_kJ_per_mol": 23.5}, "rates": [{"celsius": 25, "barrier_by_ωB97M-V_kJ_per_mol": 33.0, "log10_of_the_rate_per_second_with_1_mol_per_L_of_etchant": {"ωB97M-V": 7.0, "PBE0-D3(BJ)": 7.8, "r²SCAN-D4": 8.9, "LC-ωPBE-D3(BJ)": 6.2, "ωB97M-V in C-PCM": 7.4}}, {"celsius": 80, "barrier_by_ωB97M-V_kJ_per_mol": 32.1, "log10_of_the_rate_per_second_with_1_mol_per_L_of_etchant": {"ωB97M-V": 8.1, "PBE0-D3(BJ)": 7.9, "r²SCAN-D4": 9.7, "LC-ωPBE-D3(BJ)": 6.7, "ωB97M-V in C-PCM": 8.5}}], "net_reaction": {"about": "That bond's reaction with the neutral reagent, between separate molecules in the continuum with no explicit water, each at 1 mol/L but for water, which is pure. The form of [OH][Ti]([OH])([OH])[NH][Ti]([OH])([OH])[OH] that is used has NH₂(Ti)(Ti) and O(Ti) in place of the named form's NH(Ti)(Ti) and OH(Ti), since none was found that is clearly lower by ωB97M-V. The form of [NH2][Ti]([OH])([OH])[OH] that is used has NH₃(Ti) and O(Ti) in place of the named form's NH₂(Ti) and OH(Ti), since none was found that is clearly lower by ωB97M-V. Against eight measured equilibria, ωB97M-V's net reactions are 28 kJ/mol (109%) too favourable for the four in which HF replaces a borate's OH, and 6 (47%) off on average for the rest.", "smiles": "Cl + [OH][Ti]([OH])([OH])[NH][Ti]([OH])([OH])[OH] >> [NH2][Ti]([OH])([OH])[OH] + [OH][Ti]([OH])([OH])[Cl]", "free_energy_at_25_C_kJ_per_mol": {"ωB97M-V": -110.3, "PBE0-D3(BJ)": -110.8, "r²SCAN-D4": -114.1, "LC-ωPBE-D3(BJ)": -106.7, "CCSD(T)": -109.5, "ωB97M-V in C-PCM": -112.0}, "energy_without_thermal_terms_by_ωB97M-V_kJ_per_mol": -101.8}, "other_saddles_or_held_points": {"about": "These are the structures' own B3LYP-D4 energies, with no thermal terms, above the reactants' complex. None is on the paths above.", "list": [{"between": ["the reactants' complex", "an intermediate with the bond whole, and a new group other than water on the metal"], "is_a_saddle": true, "energy_kJ_per_mol": 79.5, "changing_bonds_ang": ["Ti–Cl 3.50"]}, {"between": ["intermediate 1", "an intermediate with the bond whole, and a new group other than water on the metal"], "is_a_saddle": true, "energy_kJ_per_mol": 157.3, "changing_bonds_ang": ["N–H 1.25", "O–H 1.03", "O–H 1.54", "O–H 1.27"]}]}, "starts_in_the_search": 34768, "series": ["M(OH)₃–NHM(OH)₃, in which what changes is the element M", "Ti(OH)₂–NHTi(OH)₃, with OH or OOH on the centre, in which what changes is the number of OOH groups on the centre", "Ti(OH)₃–NHTi(OH)₃ with each etchant"], "structures_ang": {"the separate cluster": ["O -1.784 1.946 2.010", "Ti -0.697 1.406 0.672", "O -1.638 1.159 -0.832", "O 0.791 2.394 0.496", "N 0.000 -0.473 1.007", "Ti 0.756 -1.476 -0.692", "O 0.204 -3.247 -0.620", "O 2.405 -1.331 -0.642", "O 0.018 -0.562 -2.168", "H -1.512 2.512 2.752", "H -1.165 0.615 -1.519", "H 1.281 2.616 -0.314", "H 0.718 -0.446 1.741", "H 0.811 -3.989 -0.480", "H -0.771 -1.042 1.382", "H 0.583 -0.082 -2.792"], "the reactants' complex": ["O 1.818 2.937 -1.613", "Ti 1.008 1.855 -0.642", "O 0.224 2.660 0.937", "O 2.349 0.868 0.325", "N 0.617 0.045 -1.683", "Ti -0.595 -1.371 -0.672", "O -2.140 -0.364 -1.134", "O 1.232 -1.523 0.481", "O -0.555 -2.634 -1.728", "Cl 0.280 -2.012 3.432", "O -0.981 0.254 1.445", "O -1.415 -2.527 0.954", "O -1.074 2.085 -1.331", "H -0.554 -0.203 2.196", "H 0.837 3.048 1.579", "H 3.261 0.882 -0.001", "H 1.516 -0.387 -1.912", "H -2.646 -0.634 -1.916", "H 1.097 -1.740 1.434", "H 0.165 0.223 -2.584", "H 1.749 -0.659 0.473", "H -0.575 1.155 1.421", "H -1.484 -3.477 0.768", "H -0.976 -2.449 1.847", "H -1.562 2.737 -0.804", "H -1.595 1.232 -1.272"], "saddle 1": ["O 1.710 -0.065 3.234", "Ti 0.988 -0.153 1.543", "O -0.101 -1.566 1.763", "O 2.079 -0.705 0.220", "N -0.587 1.031 0.812", "Ti -0.465 1.725 -1.143", "O -1.831 2.946 -1.428", "O -0.546 0.257 -2.304", "O 1.050 2.446 -1.187", "Cl -3.326 -0.721 -1.295", "O 0.854 -2.033 -1.748", "O -1.374 -2.845 -0.232", "O 1.937 1.892 1.305", "H 2.448 0.521 3.465", "H -0.601 -2.080 1.073", "H 1.698 -1.286 -0.503", "H -0.655 1.863 1.410", "H -1.679 3.900 -1.511", "H -1.449 -0.139 -2.228", "H -1.475 0.529 0.917", "H 0.136 -2.501 -1.268", "H 0.408 -1.201 -2.047", "H -2.072 -2.224 -0.572", "H -1.819 -3.693 -0.082", "H 1.774 2.211 0.376", "H 2.899 1.889 1.429"], "intermediate 1": ["O 1.922 2.696 -1.144", "Ti 1.127 1.541 -0.253", "O 0.119 2.175 1.250", "O 2.517 0.781 0.874", "N 1.087 -0.347 -1.260", "Ti 0.179 -2.037 -0.363", "O -1.465 -1.675 -1.225", "O 1.775 -1.648 1.039", "O 0.783 -3.370 -1.123", "Cl -0.906 -2.771 1.701", "O -2.795 0.480 -0.355", "O -1.725 0.414 2.206", "O -0.752 1.839 -1.320", "H -2.426 -0.375 -0.699", "H -0.330 3.032 1.211", "H 3.438 0.889 0.596", "H 2.066 -0.587 -1.444", "H -1.788 -2.251 -1.932", "H 1.589 -1.896 1.958", "H 0.654 -0.247 -2.182", "H 2.148 -0.695 1.050", "H -2.550 0.468 0.601", "H -1.363 -0.491 2.158", "H -0.993 1.014 1.906", "H -1.566 1.360 -0.969", "H -0.745 1.701 -2.280"], "saddle 2": ["O 1.651 -0.384 2.016", "Ti 1.725 0.751 0.597", "O 3.523 1.151 0.519", "O 0.502 2.030 1.308", "N 0.993 -0.516 -0.648", "Ti -1.847 0.392 -1.136", "O -0.943 1.543 -1.959", "O -1.736 -1.350 -1.835", "O -1.740 0.583 0.718", "Cl -4.083 0.939 -1.560", "O 1.519 2.092 -1.191", "O -1.179 -3.296 0.104", "O -0.864 -1.467 2.243", "H 0.798 -0.827 2.251", "H 0.597 1.951 -1.566", "H 0.416 2.862 0.818", "H 1.050 -0.419 -1.660", "H 3.984 1.522 -0.248", "H -1.161 -1.544 -2.591", "H 2.137 1.920 -1.918", "H 0.788 -1.483 -0.400", "H -1.028 1.201 1.021", "H -1.384 -2.632 -0.593", "H -1.063 -2.754 0.912", "H -1.368 -1.537 3.068", "H -1.287 -0.727 1.727"], "the products' complex": ["O 1.912 0.426 -0.466", "Ti 1.288 0.978 1.303", "O -0.774 1.587 -0.003", "O 2.519 0.498 2.309", "N -0.207 1.359 2.941", "Ti -1.235 -1.498 -2.130", "O -2.301 -3.045 -2.263", "O -0.022 -2.319 -0.828", "O -2.132 -0.367 -1.291", "Cl -1.517 -0.946 -4.488", "O 1.515 2.861 1.145", "O 0.107 -0.876 1.320", "O 0.587 -0.403 -2.482", "H 2.759 -0.041 -0.478", "H -0.526 2.213 -0.699", "H 1.109 -0.056 -1.667", "H 0.104 2.100 3.573", "H -3.214 -3.018 -1.940", "H -0.403 0.536 3.516", "H 0.525 0.322 -3.120", "H -0.323 -3.195 -0.543", "H 2.198 3.282 1.686", "H 0.301 -1.472 2.058", "H -1.097 1.662 2.539", "H -1.265 0.863 -0.473", "H 0.091 -1.451 0.480"]}, "run_times": ["search by a learned potential (OrbMol-v2) plus a model of solvation, 3 runs (26 atoms): 650 to 732 s each on 32 vCPUs (AMD EPYC, Intel Xeon).", "convergence of saddles, with the descents to their ends, by B3LYP-D4 in C-PCM water, in PySCF, 11 runs (26 atoms): 378 to 1,721 s each on 16 vCPUs (AMD EPYC, Intel Xeon).", "relaxation of the lowest candidates by B3LYP-D4 in C-PCM water, in PySCF, 5 runs (26 atoms): 395 to 727 s each on 16 vCPUs (AMD EPYC, Intel Xeon).", "search by a learned potential (OrbMol-v2) plus a model of solvation, 9 runs (10 to 26 atoms): 38 to 1,290 s each on 16 vCPUs (AMD EPYC, Intel Xeon).", "vibrations by B3LYP-D4 in C-PCM water, in PySCF, 5 runs (26 atoms): 692 to 948 s each on 32 vCPUs (AMD EPYC, Intel Xeon).", "def2-TZVPD single points in PySCF, in four functionals in SMD water, and in ωB97M-V also in C-PCM and a vacuum, 9 runs (26 atoms): 826 to 1,225 s each on 8 vCPUs (AMD EPYC, Intel Xeon).", "relaxation of the lowest candidates by B3LYP-D4 in C-PCM water, in PySCF, 2 runs (16 atoms): 279 to 288 s each on 8 vCPUs (AMD EPYC).", "vibrations by B3LYP-D4 in C-PCM water, in PySCF, 2 runs (16 atoms): 328 to 346 s each on 16 vCPUs (AMD EPYC).", "def2-TZVPD single points in PySCF, in four functionals in SMD water, and in ωB97M-V also in C-PCM and a vacuum, 6 runs (2 to 16 atoms): 9 to 604 s each on 4 vCPUs (AMD EPYC, Intel Xeon).", "relaxation of the lowest candidates by B3LYP-D4 in C-PCM water, in PySCF, 4 runs (2 to 10 atoms): 16 to 97 s each on 4 vCPUs (AMD EPYC).", "vibrations by B3LYP-D4 in C-PCM water, in PySCF, 4 runs (2 to 10 atoms): 7 to 167 s each on 4 vCPUs (AMD EPYC, Intel Xeon).", "search by a learned potential (OrbMol-v2) plus a model of solvation, 3 runs (2 to 10 atoms): 9 to 238 s each on 4 vCPUs (AMD EPYC)."]}